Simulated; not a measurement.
{"formula": "TcCl2F2", "space_group": "Immm", "property": "a calculation that gave no result", "of": {"calculation": "magnetocrystalline anisotropy", "settings": {"functional": "r2SCAN", "self-consistent": false}}, "method": {"name": "magnetocrystalline anisotropy, for the crystal as relaxed in r²SCAN+rVV10", "program": "dft"}, "notes": ["The remaining notes are on the crystal's structure and ground state.", "Without a U, the gap in r²SCAN+rVV10 of a compound with moments on an open d shell can be several times too narrow.", "r²SCAN+rVV10 can choose the wrong magnetic order, or give one to a crystal that really has none."], "structure": {"cell": {"a": 6.461, "b": 7.347, "c": 7.294}, "sites": [["Tc", "4e", 0.2199, 0, 0], ["Cl", "4g", 0, 0.2526, 0], ["Cl", "4h", 0, 0.2852, 0.5], ["F", "8m", 0.2252, 0, 0.2601]], "relaxed_in": "r²SCAN+rVV10", "starting_structure": "a calculated one from the Alexandria database"}, "ground_state": {"method": "r²SCAN+rVV10", "program": "dft", "energy_above_hull_meV_per_atom": 63, "magnetic_order": "antiferromagnetic"}, "notes_on_the_results": {"notes": ["The anisotropy is not settled, since the spins' response to spin–orbit coupling could not be solved in second variation. Self-consistent runs, which don't need that response, weren't made."]}, "run_times": {"this_calculation": ["r²SCAN single point with force-theorem magnetic anisotropy, stopped by an error (20 atoms, 36 k-points, spin-polarised): 29 s on 16 vCPUs (Intel Xeon).", "r²SCAN single point (20 atoms, 36 k-points, spin-polarised): 35 s on 4 vCPUs (Intel Xeon).", "pymatgen, Ewald sums of magnetic dipoles: 1 s on 4 vCPUs (Intel Xeon).", "Together these used 10 vCPU-minutes."]}}